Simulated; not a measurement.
{"formula": "SrSnS3", "space_group": "Pnma", "property": "phonon spectrum", "method": {"name": "harmonic phonons by finite displacements in r²SCAN", "program": "The DFT code for the forces and phonopy 4.13 for the interpolation, with our own scripts for the force constants and sums", "known_error": "In our tests of r²SCAN on insulators without moments, the highest optical frequency at Γ, without any longitudinal shift, was typically 1.3% from the measured one (91 crystals) and the entropy at 298 K 1.2% (62), with nine in ten within about 6 and 4%, but one soft polar mode was 30% too low."}, "notes": ["The force constants are from frozen waves at 9 distinct wavevectors, on a superlattice that is at least 15 Å across.", "The LO–TO splitting is from Born charges and ε∞ found by perturbation theory with r²SCAN.", "The optical frequencies at Γ are without the shift of the longitudinal modes.", "The sums over the modes are given whether or not the crystal survives to each temperature, and leave out anharmonicity and thermal expansion.", "An instability between the calculated wavevectors could be missed, as could a weak one to a uniform strain.", "The Debye temperature is that of a Debye spectrum with the same mean frequency, and can lie far from the usual one, which rests on the sound waves.", "The dispersion's lines are in the reciprocal axes of the conventional cell, and run from Γ up to the wave that doubles the primitive cell. A point with * is interpolated, which is least sure for the lowest branches, and can make a real mode imaginary. At ζ = 0 the longitudinal modes have their shift for that direction.", "Wavevectors q are in the reciprocal axes of the conventional cell.", "The values leave out spin–orbit coupling.", "The remaining notes are on the crystal's structure and ground state.", "The gap in r²SCAN is typically 20 to 30% too narrow, by our tests."], "structure": {"cell": {"a": 8.336, "b": 3.888, "c": 14.179}, "sites": [["Sr", "4c", 0.0754, 0.25, 0.1769], ["Sn", "4c", 0.3278, 0.25, 0.9422], ["S", "4c", 0.2039, 0.25, 0.785], ["S", "4c", 0.3472, 0.25, 0.5047], ["S", "4c", 0.4737, 0.25, 0.1043]], "relaxed_in": "r²SCAN", "starting_structure": "a calculated one from the Materials Project"}, "values": {"has_imaginary_modes": false, "highest_frequency_cm-1": 343, "optical_frequencies_at_gamma_cm-1": [51, 52, 59, 63, 67, 76, 77, 79, 79, 84, 88, 94, 94, 95, 100, 100, 110, 113, 126, 137, 147, 162, 166, 169, 170, 173, 174, 175, 181, 185, 188, 206, 207, 208, 208, 208, 209, 216, 230, 241, 248, 257, 259, 265, 265, 269, 270, 286, 290, 293, 300, 302, 303, 320, 325, 334, 339], "highest_longitudinal_frequency_at_gamma_cm-1": 343, "frequencies_at_zone_boundary_cm-1": {"q = (0, 0, 1/2)": [29, 29, 32, 32, 52, 52, 72, 72, 72, 72, 77, 77, 79, 79, 94, 94, 96, 96, 113, 113, 123, 123, 143, 143, 165, 165, 167, 167, 177, 177, 182, 182, 187, 187, 206, 206, 208, 208, 209, 209, 222, 222, 249, 249, 254, 254, 265, 265, 279, 279, 290, 290, 301, 301, 305, 305, 330, 330, 341, 341], "q = (1/2, 0, 0)": [40, 40, 56, 56, 56, 56, 67, 67, 75, 75, 76, 76, 80, 80, 86, 86, 99, 99, 112, 112, 124, 124, 135, 135, 159, 159, 173, 173, 174, 174, 178, 178, 179, 179, 187, 187, 221, 221, 230, 230, 231, 231, 251, 251, 259, 259, 263, 263, 273, 273, 294, 294, 298, 298, 306, 306, 321, 321, 336, 336], "q = (1/2, 0, 1/2)": [45, 45, 48, 48, 57, 57, 65, 65, 68, 68, 81, 81, 85, 85, 91, 91, 96, 96, 111, 111, 123, 123, 135, 135, 159, 159, 173, 173, 174, 174, 178, 178, 180, 180, 186, 186, 225, 225, 226, 226, 230, 230, 253, 253, 263, 263, 264, 264, 272, 272, 289, 289, 297, 297, 306, 306, 328, 328, 332, 332], "q = (0, 1/2, 0)": [75, 75, 78, 78, 85, 85, 88, 88, 90, 90, 90, 90, 101, 101, 107, 107, 129, 129, 149, 149, 154, 154, 157, 157, 166, 166, 168, 168, 190, 190, 199, 199, 204, 204, 208, 208, 222, 222, 224, 224, 229, 229, 240, 240, 255, 255, 257, 257, 284, 284, 285, 285, 298, 298, 298, 298, 317, 317, 317, 317], "q = (0, 1/2, 1/2)": [75, 75, 78, 78, 86, 86, 86, 86, 90, 90, 90, 90, 102, 102, 107, 107, 129, 129, 151, 151, 151, 151, 157, 157, 165, 165, 168, 168, 190, 190, 196, 196, 206, 206, 208, 208, 222, 222, 223, 223, 233, 233, 239, 239, 252, 252, 259, 259, 283, 283, 285, 285, 298, 298, 298, 298, 317, 317, 317, 317], "q = (1/2, 1/2, 0)": [76, 76, 76, 76, 87, 87, 87, 87, 88, 88, 88, 88, 106, 106, 106, 106, 134, 134, 134, 134, 159, 159, 159, 159, 169, 169, 169, 169, 192, 192, 192, 192, 201, 201, 201, 201, 218, 218, 218, 218, 235, 235, 235, 235, 273, 273, 273, 273, 281, 281, 281, 281, 294, 294, 294, 294, 317, 317, 317, 317], "q = (1/2, 1/2, 1/2)": [76, 76, 76, 76, 86, 86, 86, 86, 88, 88, 88, 88, 106, 106, 106, 106, 135, 135, 135, 135, 158, 158, 158, 158, 169, 169, 169, 169, 193, 193, 193, 193, 201, 201, 201, 201, 217, 217, 217, 217, 236, 236, 236, 236, 272, 272, 272, 272, 282, 282, 282, 282, 294, 294, 294, 294, 317, 317, 317, 317]}, "dispersion_cm-1": {"(ζ, 0, 0)": {"ζ = 0": [0, 0, 0, 51, 52, 59, 63, 67, 76, 77, 79, 79, 85, 94, 95, 95, 96, 100, 100, 110, 113, 126, 137, 147, 162, 166, 169, 170, 173, 174, 180, 181, 185, 188, 206, 207, 208, 208, 209, 216, 230, 235, 248, 254, 257, 259, 265, 265, 270, 286, 290, 293, 298, 300, 302, 309, 320, 325, 335, 339], "ζ = 1/4*": [24, 30, 36, 51, 53, 56, 67, 68, 74, 74, 77, 81, 81, 90, 91, 93, 94, 100, 103, 115, 118, 123, 135, 145, 160, 163, 169, 171, 174, 177, 179, 179, 185, 186, 189, 189, 216, 218, 224, 224, 230, 233, 249, 254, 257, 259, 264, 264, 269, 281, 291, 295, 298, 300, 303, 308, 320, 323, 335, 337], "ζ = 1/2": [40, 40, 56, 56, 56, 56, 67, 67, 75, 75, 76, 76, 80, 80, 86, 86, 99, 99, 112, 112, 124, 124, 135, 135, 159, 159, 173, 173, 174, 174, 178, 178, 179, 179, 187, 187, 221, 221, 230, 230, 231, 231, 251, 251, 259, 259, 263, 263, 273, 273, 294, 294, 298, 298, 306, 306, 321, 321, 336, 336]}, "(0, ζ, 0)": {"ζ = 0": [0, 0, 0, 51, 52, 59, 63, 67, 76, 77, 79, 79, 84, 87, 94, 95, 95, 100, 100, 110, 113, 126, 137, 147, 162, 166, 169, 170, 173, 175, 181, 185, 188, 200, 206, 207, 208, 208, 209, 216, 230, 241, 248, 257, 259, 265, 265, 269, 270, 286, 290, 293, 294, 300, 302, 303, 320, 325, 334, 339], "ζ = 1/4*": [57, 59, 69, 73, 74, 76, 78, 80, 86, 90, 91, 93, 97, 105, 106, 110, 115, 116, 117, 121, 124, 125, 132, 138, 163, 164, 167, 169, 183, 187, 187, 190, 203, 207, 207, 208, 215, 218, 220, 231, 236, 239, 243, 246, 249, 260, 264, 268, 277, 280, 288, 288, 292, 293, 301, 305, 317, 320, 323, 330], "ζ = 1/2": [75, 75, 78, 78, 85, 85, 88, 88, 90, 90, 90, 90, 101, 101, 107, 107, 129, 129, 149, 149, 154, 154, 157, 157, 166, 166, 168, 168, 190, 190, 199, 199, 204, 204, 208, 208, 222, 222, 224, 224, 229, 229, 240, 240, 255, 255, 257, 257, 284, 284, 285, 285, 298, 298, 298, 298, 317, 317, 317, 317]}, "(0, 0, ζ)": {"ζ = 0": [0, 0, 0, 51, 52, 59, 63, 67, 76, 77, 79, 79, 84, 87, 94, 95, 95, 100, 106, 110, 113, 133, 137, 147, 162, 166, 169, 170, 174, 175, 181, 185, 186, 188, 206, 207, 208, 208, 209, 211, 216, 230, 241, 248, 257, 259, 265, 265, 269, 286, 287, 293, 300, 302, 303, 306, 325, 334, 339, 343], "ζ = 1/4*": [15, 16, 27, 43, 44, 67, 68, 69, 72, 75, 77, 79, 79, 85, 92, 94, 94, 102, 107, 113, 117, 129, 139, 146, 163, 166, 168, 169, 175, 178, 179, 185, 186, 188, 206, 207, 208, 208, 209, 210, 218, 227, 244, 249, 256, 257, 265, 265, 272, 284, 288, 292, 300, 301, 304, 306, 326, 333, 340, 343], "ζ = 1/2": [29, 29, 32, 32, 52, 52, 72, 72, 72, 72, 77, 77, 79, 79, 94, 94, 96, 96, 113, 113, 123, 123, 143, 143, 165, 165, 167, 167, 177, 177, 182, 182, 187, 187, 206, 206, 208, 208, 209, 209, 222, 222, 249, 249, 254, 254, 265, 265, 279, 279, 290, 290, 301, 301, 305, 305, 330, 330, 341, 341]}}, "density_of_states": {"bin_width_cm-1": 20, "percent_of_modes": [0, 1, 2, 9, 11, 7, 6, 4, 8, 8, 8, 8, 4, 6, 9, 5, 4, 0]}, "mean_frequency_cm-1": 184, "mean_frequency_by_element_cm-1": {"Sr": 104, "Sn": 134, "S": 227}, "debye_temperature_of_the_mean_frequency_K": 353, "widest_gap_cm-1": 7, "branch_groups": [{"branches": 56, "range_cm-1": [0, 309], "kinetic_energy_percent": {"S": 58, "Sr": 21, "Sn": 20}}, {"branches": 4, "range_cm-1": [316, 343], "kinetic_energy_percent": {"S": 84, "Sn": 16}}], "zero_point_energy_meV_per_atom": 34.2, "vibrational_free_energy_meV_per_atom": {"50 K": 34, "100 K": 30, "200 K": 12, "298 K": -16, "600 K": -145, "1000 K": -375}, "vibrational_entropy_J_per_K_mol_atoms": {"50 K": 3.3, "100 K": 10.5, "200 K": 23.1, "298 K": 32.0, "600 K": 48.7, "1000 K": 61.3}, "isochoric_heat_capacity_J_per_K_mol_atoms": {"50 K": 6.6, "100 K": 14.6, "200 K": 21.2, "298 K": 23.1, "600 K": 24.5, "1000 K": 24.8}, "isochoric_specific_heat_at_298_K_J_per_g_K": 0.382, "mean_on_site_force_constant_N_per_m": {"Sr": 63, "Sn": 166, "S": 106}, "rms_displacement_along_one_axis_at_298_K_Å": {"Sr": 0.107, "Sn": 0.089, "S": 0.094}, "rms_displacement_along_one_axis_at_0_K_Å": {"Sr": 0.046, "Sn": 0.037, "S": 0.052}, "rms_displacement_by_axis_at_298_K_Å": {"Sr": {"a": 0.118, "b": 0.09, "c": 0.11}, "Sn": {"a": 0.094, "b": 0.083, "c": 0.09}, "S": {"a": 0.097, "b": 0.091, "c": 0.093}}}, "ground_state": {"method": "r²SCAN", "program": "dft", "energy_above_hull_meV_per_atom": 4, "magnetic_order": "none"}, "notes_on_the_results": {"notes": ["The zone's boundary is listed only where a wave doubles the cell. The softest mode there has 39% of its kinetic energy on Sn, 31% on Sr and 30% on S, and moves the atoms mostly along a."]}, "run_times": {"this_property": ["r²SCAN single point (20 atoms, 64 k-points): 28 s on 4 vCPUs (AMD EPYC).", "r²SCAN single point, 112 runs: from 14 s (20 atoms, 64 k-points) to 74 s (80 atoms, 16 k-points) on 16 vCPUs (AMD EPYC), summing to 67 min.", "r²SCAN DFPT permittivity and Born charges with their ground state (20 atoms, 60 k-points, further k-points of its own for the field's response): 56 s on 16 vCPUs (AMD EPYC).", "phonopy, phonon spectrum and thermal properties from given force constants (20 atoms): 3 s on 4 vCPUs (AMD EPYC).", "phonopy, phonon density of states from given force constants (20 atoms): 2 s on 4 vCPUs (AMD EPYC).", "phonopy, phonon dispersion from given force constants (20 atoms): 2 s on 4 vCPUs (AMD EPYC).", "Together these used 18 vCPU-hours."]}}